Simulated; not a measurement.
{"material": "amorphous Ge₆₃Ta₃₂Ti₅ oxide", "family": "optical oxide films and glasses", "design": {"base": "Ge", "second": "Ti", "second_percent": 5, "third": "Ta", "third_percent": 32, "fourth": null, "fourth_percent": 0}, "nominal_atomic_percent": {"Ge": 19.94, "O": 68.35, "Ta": 10.13, "Ti": 1.58}, "method": "The learned potential PET-MAD-S 1.6 cooled 6 melts of about 100 atoms (starting temperature 4000 to 4300 K) at 87 to 95 K/ps, with its pressure corrected to DFT's, to 45% of their starting temperature, and then to 300 K in a few ps. r²SCAN+rVV10 then relaxed each glass's atoms and volume at 0 K. Springs kept the hot anions from pairing. So fast a quench leaves more disorder than a real glass has, and the composition may really crystallise or unmix. VASP then calculated the cells in r²SCAN+rVV10 at one k-point, without spin. A cell counts as relaxed if no force is over 0.15 eV/Å. A learned potential proposes how the ions follow a strain or a field, and directions in which it slides are pinned. That can leave one cell's modulus a fifth too high. The moduli are Voigt's averages, an upper bound. Neighbours are counted within 1.32 times the cation's usual distance to its three nearest anions, and their means are over the cations. The mean bond length averages each kind of bond's median. The formation energy is from the elements' crystals and molecules, whose runs had their own cutoff and k-meshes, with no correction. The electrons' responses are plain r²SCAN's. The spectrum is of independent electrons on a finer mesh, with the empty bands raised by HSE06's shift. Tauc's line is fitted where α is 30,000 to 200,000 per cm, and no gap is given where it ends well below the cells' lowest transitions. The index is at 633 nm, from ε∞ in a finite field, with that spectrum's dispersion.", "check_against_measurements": {"summary": "Against measurements on dense films and bulk glasses of oxides and oxynitrides, this method's mean error, and its root-mean-square error in a change, were: density 1% low and 5% (45 cases); Young's modulus 18% low and 21% (29 cases); index 1% high and 3% (34 cases); dielectric constant κ 3% low and 37% (76 cases); Tauc gap 13% low and 23% (31 cases, and 1 with no value). Over amorphous materials of all sorts, they were 1% high and 2% for 50 bond lengths, and 1% high and 13% for 53 coordination numbers. No formation energy or thermal conductivity was compared.", "properties": {"density": {"bar": "met", "least_change_taken_as_resolved": "12%"}, "Young's modulus": {"bar": "missed, with an error in a change of 21% (23% among films), against a bar of 11% and 64% for predicting no change", "least_change_taken_as_resolved": "26%"}, "refractive index": {"bar": "missed, with an error in a change of 4.1% among films, against a bar of 3.5% and 19% for predicting no change", "least_change_taken_as_resolved": "7%"}, "dielectric constant κ": {"bar": "missed, with an error in a change of 37% (45% among films), against a bar of 15% and 90% for predicting no change", "least_change_taken_as_resolved": "57%"}, "Tauc gap": {"bar": "missed, with an error in a change of 23%, against a bar of 9% and 39% for predicting no change", "least_change_taken_as_resolved": "26%"}, "mean bond length": {"bar": "missed, with an error in a change of 2.7% among films, against a bar of 2% and 22% for predicting no change", "least_change_taken_as_resolved": "4%"}, "mean coordination number": {"bar": "missed, with an error in a change of 13% (15% among films), against a bar of 10% and 69% for predicting no change", "least_change_taken_as_resolved": "17%"}}}, "density_g_per_cm3": {"mean": 5.047, "standard_error": 0.185, "cells": 6}, "youngs_modulus_gpa": {"mean": 63.763, "standard_error": 6.129, "cells": 6}, "refractive_index": {"mean": 1.825, "standard_error": 0.044, "cells": 4}, "static_dielectric_constant": {"mean": 9.273, "standard_error": 0.788, "cells": 4}, "tauc_gap_ev": {"mean": 5.014, "standard_error": 0.086, "cells": 4}, "mean_coordination": {"mean": 4.598, "standard_error": 0.044, "cells": 6}, "mean_bond_length_angstrom": {"mean": 1.83, "standard_error": 0.002, "cells": 6}, "formation_energy_ev_per_atom": {"mean": -2.243, "standard_error": 0.006, "cells": 6}, "reuss_lower_bound_on_youngs_modulus_gpa": 54.227, "neighbours": {"Ge": {"O": {"number": 4.118, "median_distance_angstrom": 1.754}}, "O": {"Ge": {"number": 1.201, "median_distance_angstrom": 1.754}, "Ta": {"number": 0.814, "median_distance_angstrom": 1.941}, "Ti": {"number": 0.115, "median_distance_angstrom": 1.823}}, "Ta": {"O": {"number": 5.533, "median_distance_angstrom": 1.941}}, "Ti": {"O": {"number": 4.7, "median_distance_angstrom": 1.823}}}, "spectrum": {"note": "Near and below the gap it includes the defect states that so fast a quench leaves.", "photon_energy_ev": [4.0, 4.5, 5.0, 5.5, 6.0, 6.5, 7.0, 7.5, 8.0], "epsilon_2": [0.0, 0.003, 0.053, 0.31, 1.148, 2.46, 3.427, 3.577, 3.387]}, "notes_on_the_results": {"remarks": ["HSE06's highest filled and lowest empty levels at Γ, which may be a defect's, lie 4.44, 4.90, 4.54, 5.02 eV apart in the cells. It puts the six levels on each side of the gap 1.22 eV further apart, on average, than r²SCAN does.", "Tauc's line is fitted to the cells' mean r²SCAN spectrum of independent electrons, raised by that much, where α is 30,000 to 200,000 cm⁻¹. α first reaches 10,000 cm⁻¹ at 5.10 eV and 100,000 cm⁻¹ at 5.80 eV.", "The cells' own indices are 1.858, 1.892, 1.854, 1.689, and those cells' mean density is 5.018 g/cm³."]}, "run_times": ["melt and quench on the learned potential PET-MAD-S 1.6 (with VASP's single points, to correct its pressure), 6 runs (98 to 101 atoms): 7,853 to 17,191 s each on 4 vCPUs (AMD EPYC).", "r²SCAN+rVV10 relaxation in VASP, 6 runs (98 to 101 atoms): 694 to 2,454 s each on 16 vCPUs (AMD EPYC, Intel Xeon).", "r²SCAN response to a field in VASP, 4 runs (98 to 101 atoms): 1,497 to 4,153 s each on 16 vCPUs (AMD EPYC, Intel Xeon).", "r²SCAN+rVV10 force constants in VASP, 4 runs (98 to 101 atoms): 882 to 3,541 s each on 16 vCPUs (AMD EPYC, Intel Xeon).", "r²SCAN+rVV10 elastic constants in VASP, 6 runs (98 to 101 atoms): 1,553 to 3,045 s each on 16 vCPUs (AMD EPYC, Intel Xeon).", "HSE06 levels in VASP, 4 runs (98 to 101 atoms): 243 to 413 s each on 16 vCPUs (AMD EPYC, Intel Xeon).", "r²SCAN optical spectrum in VASP, 4 runs (98 to 101 atoms): 1,001 to 2,341 s each on 16 vCPUs (AMD EPYC, Intel Xeon).", "r²SCAN response to a field in VASP (again, by damped steps, as the Born charges had missed their sum rule) (101 atoms): 4,518 s on 16 vCPUs (Intel Xeon)."]}